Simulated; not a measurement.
{"formula": "Cs3BiU2Se9", "space_group": "P-3m1", "property": "electric field gradients and quadrupole couplings", "method": {"name": "r²SCAN+rVV10", "program": "dft", "known_error": "In our tests on 74 crystals, 83 quadrupole couplings of various elements lay typically 10% from the measured ones, and within 25% four times in five, though small ones can be far off."}, "notes": ["The gradients are for atoms at rest. Vzz is the tensor's principal value of largest size. A coupling is the size of eQVzz/h, for the isotope's tabulated quadrupole moment Q (Stone, IAEA, INDC(NDS)-0833, 2021, and for Bi arXiv:2503.19488). A site's number counts its element's sites in the structure's order. The gradients are calculated with harder PAW data than usual, which can change the gradients at elements other than Bi by about a tenth.", "Spin–orbit coupling is left out, which can move the gradients at and beside Bi and U. In our tests it moved some heavy elements' by next to nothing, and Bi's in Bi₂Se₃ by over half.", "The remaining notes are on the crystal's structure and ground state.", "Without spin–orbit coupling, the gap in r²SCAN+rVV10 of a compound of Pb, Bi or Po can be far wider than the real one, as it is in PbTe and Bi₂Te₃.", "With spin–orbit coupling a gap in r²SCAN+rVV10 is usually too narrow, so it needn't be nearer the real one than the gap without."], "structure": {"cell": {"a": 7.713, "c": 9.522}, "sites": [["Cs", "1a", 0, 0, 0], ["Cs", "2d", "1/3", "2/3", 0.3374], ["Bi", "1b", 0, 0, 0.5], ["U", "2d", "1/3", "2/3", 0.8347], ["Se", "3e", 0.5, 0, 0], ["Se", "6i", 0.1715, 0.8285, 0.6802]], "relaxed_in": "r²SCAN+rVV10", "starting_structure": "a calculated one from the Alexandria database"}, "values": {"sites": {"Cs1": {"Vzz_1e21_V_per_m2": 0.035, "asymmetry": 0.0, "isotope": "133Cs", "quadrupole_coupling_size_MHz": 0.0029, "highest_NQR_line_MHz": 0.0006}, "Cs2": {"Vzz_1e21_V_per_m2": 0.128, "asymmetry": 0.0, "isotope": "133Cs", "quadrupole_coupling_size_MHz": 0.011, "highest_NQR_line_MHz": 0.002}, "Bi": {"Vzz_1e21_V_per_m2": 0.97, "asymmetry": 0.0, "Vzz_axis": "along c", "isotope": "209Bi", "quadrupole_coupling_size_MHz": 9.93, "highest_NQR_line_MHz": 1.66}, "U": {"Vzz_1e21_V_per_m2": null}, "Se1": {"Vzz_1e21_V_per_m2": 2.43, "asymmetry": 0.1}, "Se2": {"Vzz_1e21_V_per_m2": 9.48, "asymmetry": 0.01}}}, "ground_state": {"method": "r²SCAN+rVV10", "program": "dft", "energy_above_hull_meV_per_atom": 90, "magnetic_order": "none"}, "notes_on_the_results": {"notes": ["In 10²¹ V/m², Vzz comes out as +1.65 (asymmetry 0.00) at U. That isn't given as a value, since the f shell may be partly filled, and this calculation can't be relied on for which of its orbitals are filled.", "By Löwdin's projections, Bi's p orbital along the axis of Vzz holds 0.73 electrons, and the two across it 0.74 each on average. These counts move charge from anions to cations, so they compare only between sites with like neighbours, and to about 0.03 electron. In our tests an imbalance of under 0.2 electron followed the gradient poorly.", "The remaining notes are on the crystal's structure and ground state.", "Spin–orbit coupling takes the ground state's density of states at the Fermi level from 0.00 to 0.18 per eV per atom."]}, "run_times": {"this_property": ["r²SCAN+rVV10 single point with electric field gradients (15 atoms, 100 k-points, 800 eV cutoff): 1.8 min on 16 vCPUs (Intel Xeon).", "r²SCAN+rVV10 single point (15 atoms, 100 k-points): 82 s on 4 vCPUs (Intel Xeon).", "Together these used 34 vCPU-minutes."]}}